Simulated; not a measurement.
{"film": "amorphous In–Ga–Zn oxide (In:Ga:Zn = 4:1:1)", "defect": "one added H", "method": "Plane-wave PAW DFT in VASP 6.6.1, with the potentials In_d, Ga_d_GW, Zn, O and H, at 450 eV, in a periodic amorphous cell of about 72 metal atoms, made self-consistent at the one k-point (¼, ¼, ¼). Each run begins with a rough one in PBEsol, which in a charged cell gives a BRMIX warning, as it starts from neutral atoms. Every run is a single point at a structure that r²SCAN relaxed in our DFT code, in a cell that a learned potential had quenched. A defect's structure is a minimum from a search about one site. It needn't be the lowest there, nor its charge the stable one. The cell has one defect for about 100 O, and a uniform background cancels any charge. Its O are matched to the perfect film's by the least movement, which also names any vacant site, and a distance from the defect is from the nearest of that site and its H. r²SCAN and LAK are meta-GGAs, and HSE06 is a screened hybrid. A quadrupole coupling, as NMR sees it, is C_Q = eQV_zz/h, where V_zz is the largest principal value in size of the electric field gradient at the nucleus, with the atoms at rest and no spin. η is that tensor's asymmetry, from 0 to 1, and near 1 the sign of C_Q means little. Q is 2.85783 for ²H, −25.58 for ¹⁷O, 772 for ¹¹⁵In, 107 for ⁷¹Ga and 122 for ⁶⁷Zn, in mb (Pyykkö, Mol. Phys. 116, 1328, 2018), the last good to 8%. The cores are frozen, so their polarisation is left out. The atoms described are any H, any hydroxyl's O, the nearest metal to any H on metal and, where electrons are trapped, the nearby metal or pair of metals whose spheres gain most s electrons in r²SCAN. Beside an H, those must also match the metals that hold the electrons in our DFT code. If that leaves no O or no metal, the most changed one is added, which is that within 4 Å whose 1s level the defect moves most, up or down. In, Ga and Zn count as bonded to O within 2.65, 2.35 and 2.5 Å, and to H within 2.45, 2.2 and 2.25, and H to O within 1.3. Sites with no such form, which can be most of them, give no value. Two sites that lead to one form count once, and a quantity is over those that have it in all its methods.", "film's_making": "The film is modelled by 7 cubic, periodic and stoichiometric cells of 174 atoms, with no surface and no hydrogen of their own. A learned potential cooled each from a melt, at 10 K/ps from 1,900 to 700 K, at no pressure. 1 more of this film's cells was dropped for beginning to crystallise. r²SCAN relaxed the cells to zero pressure, though a cube keeps a shear stress of about 1 GPa, and aged them: it put a vacancy (neutral, and +2) or a proton at each O, or a hydride beside each metal atom, relaxed, undid that and relaxed again, and kept any form that was over 0.04 eV lower with no O–O or metal–metal bond. A wider search can still find lower ones. A sputtered or ALD film isn't made so, and its structure may differ.", "known_errors": "Against PySCF's r²SCAN with all electrons in 11 small molecules, the gradients at In, Ga and Zn were on average 10 to 12% too small with the usual potentials, and 2 to 4% with semicore ones, which free the next s and p shells. With either they were about 4% too small at O, and 3% too large at H. In four cells of amorphous InGaZnO₄, semicore potentials raised In's by 10%, Ga's by 9% and Zn's by 4%. No value here is corrected for that. In five defects' cells with the usual potentials, a cutoff of 600 eV or four k-points moved an element's in r²SCAN by under 1% on average. No larger cell was tried, and no second code has repeated a film.", "lab_check": "Against seven measured couplings of Zn, Ga and O in crystalline oxides and hydroxides, r²SCAN's median miss was 20%, which misses our bar of 15%, LAK's 20% and HSE06's 18%. r²SCAN's were 20 to 26% too small at three Ga, 43% at the one Zn, and up to 17% too large at three O. With semicore potentials, which we tried afterwards, its median miss was 18%. We found none at In or H, or in a film.", "summary_of": "Quadrupole couplings", "density_g/cm³": 6.37, "cells": 7, "the size of ²H's C_Q at a hydroxyl's H at charge +1, in MHz": {"values": 30, "how_many_of_those_are_of_a_form_that": {"leaves a lasting rearrangement of the film": 8, "relaxes to another structure in HSE06": 3, "lies over another that a wider search found at its site": 6}, "mean": {"r²SCAN": 0.232, "LAK": 0.23, "HSE06": 0.233}, "standard_deviation": {"r²SCAN": 0.047, "LAK": 0.048, "HSE06": 0.047}, "least": {"r²SCAN": 0.138, "LAK": 0.133, "HSE06": 0.138}, "most": {"r²SCAN": 0.309, "LAK": 0.311, "HSE06": 0.311}, "mean_by_the_atom's_neighbours,_or_for_a_hydroxyl's_H_by_its_O's": {"In2 (4 values)": {"r²SCAN": 0.228, "LAK": 0.227, "HSE06": 0.229}, "In2Ga (4 values)": {"r²SCAN": 0.235, "LAK": 0.234, "HSE06": 0.236}, "In2Zn (6 values)": {"r²SCAN": 0.217, "LAK": 0.215, "HSE06": 0.217}, "In3 (11 values)": {"r²SCAN": 0.246, "LAK": 0.245, "HSE06": 0.247}}}, "the size of ²H's C_Q at a hydroxyl's H at charge −1 (with two electrons trapped on metals), in MHz": {"values": 30, "how_many_of_those_are_of_a_form_that": {"is shallow in r²SCAN, and may ionise in a larger cell": 15, "is of a sort that in HSE06 is almost never as stable as charge +1, except in Ga-rich films with no In": 30, "leaves a lasting rearrangement of the film": 16, "lies over another that a wider search found at its site": 4, "relaxes to another structure in HSE06": 3}, "mean": {"r²SCAN": 0.242, "LAK": 0.241, "HSE06": 0.244}, "standard_deviation": {"r²SCAN": 0.047, "LAK": 0.049, "HSE06": 0.048}, "least": {"r²SCAN": 0.14, "LAK": 0.134, "HSE06": 0.139}, "most": {"r²SCAN": 0.298, "LAK": 0.299, "HSE06": 0.3}, "mean_by_the_atom's_neighbours,_or_for_a_hydroxyl's_H_by_its_O's": {"In2 (7 values)": {"r²SCAN": 0.223, "LAK": 0.221, "HSE06": 0.224}, "In2Zn (7 values)": {"r²SCAN": 0.243, "LAK": 0.242, "HSE06": 0.244}, "In3 (7 values)": {"r²SCAN": 0.247, "LAK": 0.246, "HSE06": 0.248}, "InGa (3 values)": {"r²SCAN": 0.262, "LAK": 0.262, "HSE06": 0.264}}}, "the size of ²H's C_Q at an H on metal at charge −1, in MHz": {"values": 28, "how_many_of_those_are_of_a_form_that": {"is of a sort that usually isn't the lowest at this charge": 28, "relaxes to another structure in HSE06": 2, "leaves a lasting rearrangement of the film": 9}, "mean": {"r²SCAN": 0.056, "LAK": 0.058, "HSE06": 0.058}, "standard_deviation": {"r²SCAN": 0.015, "LAK": 0.015, "HSE06": 0.015}, "least": {"r²SCAN": 0.028, "LAK": 0.029, "HSE06": 0.028}, "most": {"r²SCAN": 0.079, "LAK": 0.083, "HSE06": 0.081}, "mean_by_the_atom's_neighbours,_or_for_a_hydroxyl's_H_by_its_O's": {"In2 (7 values)": {"r²SCAN": 0.052, "LAK": 0.055, "HSE06": 0.054}, "In2Zn (3 values)": {"r²SCAN": 0.039, "LAK": 0.04, "HSE06": 0.04}, "InZn (10 values)": {"r²SCAN": 0.059, "LAK": 0.061, "HSE06": 0.061}}}, "the size of ¹¹⁵In's C_Q at a metal with a share of the trapped electrons at charge −1 (with two electrons trapped on metals), in MHz": {"values": 46, "how_many_of_those_are_of_a_form_that": {"is shallow in r²SCAN, and may ionise in a larger cell": 18, "is of a sort that in HSE06 is almost never as stable as charge +1, except in Ga-rich films with no In": 46, "leaves a lasting rearrangement of the film": 28, "lies over another that a wider search found at its site": 7, "relaxes to another structure in HSE06": 6}, "mean": {"r²SCAN": 260, "LAK": 268, "HSE06": 276}, "standard_deviation": {"r²SCAN": 77, "LAK": 79, "HSE06": 83}, "least": {"r²SCAN": 64, "LAK": 71, "HSE06": 72}, "most": {"r²SCAN": 436, "LAK": 447, "HSE06": 467}, "mean_by_the_atom's_neighbours,_or_for_a_hydroxyl's_H_by_its_O's": {"3 O (13 values)": {"r²SCAN": 304, "LAK": 315, "HSE06": 323}, "4 O (23 values)": {"r²SCAN": 249, "LAK": 257, "HSE06": 266}, "5 O (9 values)": {"r²SCAN": 211, "LAK": 215, "HSE06": 224}}}, "the size of ¹¹⁵In's C_Q at the most changed metal within 4 Å at charge +1, in MHz": {"values": 22, "how_many_of_those_are_of_a_form_that": {"leaves a lasting rearrangement of the film": 6, "relaxes to another structure in HSE06": 2, "lies over another that a wider search found at its site": 4}, "mean": {"r²SCAN": 213, "LAK": 211, "HSE06": 224}, "standard_deviation": {"r²SCAN": 72, "LAK": 71, "HSE06": 75}, "least": {"r²SCAN": 79, "LAK": 79, "HSE06": 83}, "most": {"r²SCAN": 349, "LAK": 343, "HSE06": 365}, "mean_by_the_atom's_neighbours,_or_for_a_hydroxyl's_H_by_its_O's": {"5 O (10 values)": {"r²SCAN": 247, "LAK": 244, "HSE06": 260}, "6 O (12 values)": {"r²SCAN": 185, "LAK": 184, "HSE06": 195}}}, "the size of ¹¹⁵In's C_Q at the nearest metal to an H on metal at charge −1, in MHz": {"values": 15, "how_many_of_those_are_of_a_form_that": {"is of a sort that usually isn't the lowest at this charge": 15, "relaxes to another structure in HSE06": 2, "leaves a lasting rearrangement of the film": 3}, "mean": {"r²SCAN": 254, "LAK": 253, "HSE06": 267}, "standard_deviation": {"r²SCAN": 66, "LAK": 65, "HSE06": 69}, "least": {"r²SCAN": 167, "LAK": 166, "HSE06": 176}, "most": {"r²SCAN": 377, "LAK": 376, "HSE06": 397}, "mean_by_the_atom's_neighbours,_or_for_a_hydroxyl's_H_by_its_O's": {"4 O and 1 H (9 values)": {"r²SCAN": 239, "LAK": 238, "HSE06": 251}, "5 O and 1 H (6 values)": {"r²SCAN": 277, "LAK": 277, "HSE06": 291}}}, "the size of ¹⁷O's C_Q at a hydroxyl's O at charge +1, in MHz": {"values": 30, "how_many_of_those_are_of_a_form_that": {"leaves a lasting rearrangement of the film": 8, "relaxes to another structure in HSE06": 3, "lies over another that a wider search found at its site": 6}, "mean": {"r²SCAN": 5.0, "LAK": 5.28, "HSE06": 5.0}, "standard_deviation": {"r²SCAN": 1.02, "LAK": 1.02, "HSE06": 1.02}, "least": {"r²SCAN": 2.88, "LAK": 3.19, "HSE06": 2.89}, "most": {"r²SCAN": 6.75, "LAK": 7.06, "HSE06": 6.75}, "mean_by_the_atom's_neighbours,_or_for_a_hydroxyl's_H_by_its_O's": {"In2 (4 values)": {"r²SCAN": 5.28, "LAK": 5.44, "HSE06": 5.37}, "In2Ga (4 values)": {"r²SCAN": 5.14, "LAK": 5.39, "HSE06": 5.16}, "In2Zn (6 values)": {"r²SCAN": 4.44, "LAK": 4.76, "HSE06": 4.43}, "In3 (11 values)": {"r²SCAN": 5.27, "LAK": 5.59, "HSE06": 5.23}}}, "the size of ¹⁷O's C_Q at a hydroxyl's O at charge −1 (with two electrons trapped on metals), in MHz": {"values": 30, "how_many_of_those_are_of_a_form_that": {"is shallow in r²SCAN, and may ionise in a larger cell": 15, "is of a sort that in HSE06 is almost never as stable as charge +1, except in Ga-rich films with no In": 30, "leaves a lasting rearrangement of the film": 16, "lies over another that a wider search found at its site": 4, "relaxes to another structure in HSE06": 3}, "mean": {"r²SCAN": 5.49, "LAK": 5.73, "HSE06": 5.51}, "standard_deviation": {"r²SCAN": 1.19, "LAK": 1.21, "HSE06": 1.18}, "least": {"r²SCAN": 2.75, "LAK": 3.08, "HSE06": 2.78}, "most": {"r²SCAN": 7.32, "LAK": 7.46, "HSE06": 7.4}, "mean_by_the_atom's_neighbours,_or_for_a_hydroxyl's_H_by_its_O's": {"In2 (7 values)": {"r²SCAN": 5.27, "LAK": 5.29, "HSE06": 5.35}, "In2Zn (7 values)": {"r²SCAN": 5.18, "LAK": 5.47, "HSE06": 5.16}, "In3 (7 values)": {"r²SCAN": 5.47, "LAK": 5.85, "HSE06": 5.43}, "InGa (3 values)": {"r²SCAN": 6.39, "LAK": 6.59, "HSE06": 6.44}}}, "the size of ¹⁷O's C_Q at the most changed O within 4 Å at charge −1, in MHz": {"values": 28, "how_many_of_those_are_of_a_form_that": {"is of a sort that usually isn't the lowest at this charge": 28, "relaxes to another structure in HSE06": 2, "leaves a lasting rearrangement of the film": 9}, "mean": {"r²SCAN": 3.72, "LAK": 3.47, "HSE06": 3.9}, "standard_deviation": {"r²SCAN": 1.57, "LAK": 1.47, "HSE06": 1.61}, "least": {"r²SCAN": 1.5, "LAK": 1.51, "HSE06": 1.55}, "most": {"r²SCAN": 6.47, "LAK": 6.11, "HSE06": 6.7}, "mean_by_the_atom's_neighbours,_or_for_a_hydroxyl's_H_by_its_O's": {"In2Ga (3 values)": {"r²SCAN": 4.93, "LAK": 4.6, "HSE06": 5.13}, "In2GaZn (3 values)": {"r²SCAN": 2.67, "LAK": 2.46, "HSE06": 2.87}, "In2Zn (4 values)": {"r²SCAN": 3.63, "LAK": 3.37, "HSE06": 3.84}, "In3 (3 values)": {"r²SCAN": 5.32, "LAK": 4.85, "HSE06": 5.62}, "In4 (4 values)": {"r²SCAN": 2.43, "LAK": 2.25, "HSE06": 2.59}, "InGa2 (3 values)": {"r²SCAN": 5.7, "LAK": 5.36, "HSE06": 5.91}}}, "the size of ⁶⁷Zn's C_Q at a metal with a share of the trapped electrons at charge −1 (with two electrons trapped on metals), in MHz": {"values": 4, "how_many_of_those_are_of_a_form_that": {"is shallow in r²SCAN, and may ionise in a larger cell": 4, "is of a sort that in HSE06 is almost never as stable as charge +1, except in Ga-rich films with no In": 4, "leaves a lasting rearrangement of the film": 1}, "mean": {"r²SCAN": 29.9, "LAK": 30.5, "HSE06": 30.6}, "standard_deviation": {"r²SCAN": 15.1, "LAK": 15.6, "HSE06": 15.4}, "least": {"r²SCAN": 15.5, "LAK": 16.5, "HSE06": 17.2}, "most": {"r²SCAN": 47.3, "LAK": 48.4, "HSE06": 48.5}}, "the size of ⁶⁷Zn's C_Q at the most changed metal within 4 Å at charge +1, in MHz": {"values": 4, "how_many_of_those_are_of_a_form_that": {"leaves a lasting rearrangement of the film": 1, "lies over another that a wider search found at its site": 2}, "mean": {"r²SCAN": 23.4, "LAK": 23.7, "HSE06": 24.5}, "standard_deviation": {"r²SCAN": 6.2, "LAK": 6.1, "HSE06": 6.8}, "least": {"r²SCAN": 14.6, "LAK": 15.0, "HSE06": 14.9}, "most": {"r²SCAN": 28.6, "LAK": 28.8, "HSE06": 30.2}}, "the size of ⁶⁷Zn's C_Q at the nearest metal to an H on metal at charge −1, in MHz": {"values": 10, "how_many_of_those_are_of_a_form_that": {"is of a sort that usually isn't the lowest at this charge": 10, "leaves a lasting rearrangement of the film": 4}, "mean": {"r²SCAN": 24.9, "LAK": 25.3, "HSE06": 25.7}, "standard_deviation": {"r²SCAN": 7.0, "LAK": 7.1, "HSE06": 7.4}, "least": {"r²SCAN": 17.9, "LAK": 18.2, "HSE06": 18.1}, "most": {"r²SCAN": 38.9, "LAK": 39.2, "HSE06": 40.8}, "mean_by_the_atom's_neighbours,_or_for_a_hydroxyl's_H_by_its_O's": {"3 O and 1 H (7 values)": {"r²SCAN": 25.8, "LAK": 26.1, "HSE06": 26.6}, "4 O and 1 H (3 values)": {"r²SCAN": 22.9, "LAK": 23.3, "HSE06": 23.4}}}, "the size of ⁷¹Ga's C_Q at the most changed metal within 4 Å at charge +1, in MHz": {"values": 4, "how_many_of_those_are_of_a_form_that": {"leaves a lasting rearrangement of the film": 1, "relaxes to another structure in HSE06": 1}, "mean": {"r²SCAN": 22.3, "LAK": 22.4, "HSE06": 23.1}, "standard_deviation": {"r²SCAN": 4.3, "LAK": 4.4, "HSE06": 4.5}, "least": {"r²SCAN": 17.5, "LAK": 17.4, "HSE06": 18.1}, "most": {"r²SCAN": 27.5, "LAK": 27.7, "HSE06": 28.5}}}